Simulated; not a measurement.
{"formula": "Ba2SeS", "space_group": "I4_1/amd", "property": "band gap under pressure", "method": {"name": "r²SCAN+rVV10, from cells of slightly less and more volume with the shape and atoms relaxed, at 0 K", "program": "dft", "known_error": "In our tests of r²SCAN on nine mostly stiff crystals without moments, the gap's dE/d ln V was on average 1.0 eV from the measured one and its dE/dP 7 meV per GPa, though a soft crystal's error per GPa can be many times that."}, "notes": ["The remaining notes are on the crystal's structure and ground state.", "The gap in r²SCAN+rVV10 is typically 20 to 30% too narrow, by our tests."], "structure": {"origin_choice": 2, "cell": {"a": 6.506, "c": 12.989}, "sites": [["Ba", "8e", 0, 0.25, 0.1301], ["Se", "4a", 0, 0.75, 0.125], ["S", "4b", 0, 0.25, 0.375]], "relaxed_in": "r²SCAN+rVV10", "starting_structure": "a calculated one from the Alexandria database"}, "values": {"gap_slope_with_pressure_meV_per_GPa": -37.9, "gap_slope_with_log_volume_eV": 1.64, "least_direct_gap_slope_with_log_volume_eV": 1.64, "hydrostatic_bulk_modulus_GPa": 43.4}, "ground_state": {"method": "r²SCAN+rVV10", "program": "dft", "energy_above_hull_meV_per_atom": 7, "band_gap_eV": 2.37, "magnetic_order": "none"}, "notes_on_the_results": {"notes": ["With 2% less and more volume (steps of 0.02 in ln V), and the shape and atoms relaxed, the pressure changes by +0.91 and −0.83 GPa, which is a bulk modulus of 43.4 GPa. Each 1% of volume changes a by 0.33% and c by 0.33%.", "The r²SCAN+rVV10 gap changes by −34 meV when squeezed and by +32 meV when stretched, so dE/d ln V is 1.64 eV and dE/dP is −37.9 meV per GPa.", "The gap stays direct, so the least direct gap has nearly the same slope."]}, "run_times": {"this_property": ["r²SCAN+rVV10 relaxation in a fixed cell, 5 runs (8 atoms, 147 k-points): from 5 s (2 steps) to 10 s (3 steps) on 16 vCPUs (AMD EPYC), summing to 35 s.", "r²SCAN+rVV10 single point with band energies, 3 runs (8 atoms, 32 k-points, bands at 31 k-points): 13 s each on 4 vCPUs (AMD EPYC), summing to 39 s.", "Together these used 12 vCPU-minutes."]}}